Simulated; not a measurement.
{"formula": "NaPdCl4", "space_group": "P2_1/c", "property": "one free layer's structure and bands, and the energy to peel it off the crystal", "method": {"name": "r²SCAN+rVV10, with HSE06 for the gap that is marked so", "program": "dft", "known_error": "Layers with moments or a Hubbard U are all but untested against measurement, and in our tests of r²SCAN+rVV10 on others its exfoliation energies lay within the wide scatter of measurements for three crystals and 35% under the one measurement for a fourth, the gaps of 11 monolayers were on average a fifth narrower than tunnelling spectra give on a substrate (which itself narrows them), and the ionisation energies of three dichalcogenides were within 0.15 eV of the usual values on a substrate, so that with the narrow gaps their affinities came out 0.4 to 0.6 eV too large, while wide-gap BN's ionisation energy was 1.5 eV too small. Those tests were all without HSE06."}, "notes": ["The gap is called direct or indirect in the zone of the layer's magnetic cell.", "Here k is in the reciprocal vectors of the layer's cell.", "The layer's values leave out spin–orbit coupling.", "The free layer keeps the order of spins that it has within the crystal, and no other was tried.", "The shortest contact between the crystal's layers is Cl–Cl.", "The layer was relaxed with about 14 Å of vacuum between its images, keeping its symmetry, and wasn't tested for distortions or unstable vibrations. Its cell is converged to about 0.3% by its stress, with any steps made between relaxations in fixed cells.", "The space group and the ground state are the bulk crystal's, as are the sizes of the errors in the later notes, though their warnings about the method hold for the layer too.", "The remaining notes are on the crystal's structure and ground state.", "Without a U, the gap in r²SCAN+rVV10 of a compound with moments on an open d shell can be several times too narrow.", "r²SCAN+rVV10 can choose the wrong magnetic order, or give one to a crystal that really has none."], "caution": "Some of these results are doubtful; see the notes after them.", "structure": {"free_layer": {"layer_group_in_its_standard_setting": "p-1", "cell": {"a": 6.683, "b": 14.842, "gamma": 90.13}, "columns": ["element", "x", "y", "height_Å", "moment_within_its_sphere_μB"], "atoms": [["Na", 0.0, 0.0, 0.0, 0.0], ["Na", 0.0, 0.25, 0.0, 0.0], ["Na", 0.0, 0.5, 0.0, 0.0], ["Na", 0.0, 0.75, 0.0, 0.0], ["Pd", 0.5, 0.125, 0.0, -0.55], ["Pd", 0.5, 0.375, 0.0, -0.55], ["Pd", 0.5, 0.625, 0.0, 0.55], ["Pd", 0.5, 0.875, 0.0, 0.55], ["Cl", 0.6398, 0.2388, -1.373, -0.17], ["Cl", 0.6398, 0.4888, -1.373, 0.1], ["Cl", 0.6398, 0.7388, -1.373, 0.17], ["Cl", 0.6398, 0.9888, -1.373, -0.1], ["Cl", 0.2175, 0.1249, -1.357, 0.0], ["Cl", 0.2175, 0.3749, -1.357, 0.0], ["Cl", 0.2175, 0.6249, -1.357, 0.0], ["Cl", 0.2175, 0.8749, -1.357, 0.0], ["Cl", 0.7825, 0.1251, 1.357, 0.0], ["Cl", 0.7825, 0.3751, 1.357, 0.0], ["Cl", 0.7825, 0.6251, 1.357, 0.0], ["Cl", 0.7825, 0.8751, 1.357, 0.0], ["Cl", 0.3602, 0.0112, 1.373, 0.1], ["Cl", 0.3602, 0.2612, 1.373, -0.17], ["Cl", 0.3602, 0.5112, 1.373, -0.1], ["Cl", 0.3602, 0.7612, 1.373, 0.17]], "relaxed_in": "r²SCAN+rVV10"}, "bulk_crystal": {"cell": {"a": 6.701, "b": 3.73, "c": 11.39, "beta": 105.17}, "sites": [["Na", "2a", 0, 0, 0], ["Pd", "2d", 0.5, 0, 0.5], ["Cl", "4e", 0.1636, 0.0003, 0.375], ["Cl", "4e", 0.4133, 0.5455, 0.6223]], "relaxed_in": "r²SCAN+rVV10", "starting_structure": "a calculated one from the Alexandria database"}}, "values": {"exfoliation_energy_meV_per_Å2": 13.7, "exfoliation_energy_meV_per_atom": 57, "layer_band_gap_eV": 1.03, "layer_gap_is_direct": null, "layer_least_direct_gap_eV": 1.03, "layer_least_direct_gap_at": "a point near k = (0.23, 0.42)", "layer_band_gap_hse06_eV": 2.11, "layer_ionisation_energy_eV": 7.3, "layer_electron_affinity_eV": 6.28, "layer_magnetic_order": "antiferromagnetic", "layer_thickness_between_outermost_nuclei_Å": 2.75, "layer_strain_when_freed_percent": {"least": -0.6, "greatest": -0.2}, "layer_spacing_in_the_crystal_Å": 5.5, "shortest_contact_between_layers_Å": 3.39}, "ground_state": {"method": "r²SCAN+rVV10", "program": "dft", "energy_above_hull_meV_per_atom": 39, "magnetic_order": "antiferromagnetic"}, "notes_on_the_results": {"notes": ["The layer's gap comes out indirect, with its valence top at k = (0, 0.5) and its conduction bottom at a point near k = (0.17, 0.25), but by under 0.1 eV, too little for the method to settle.", "In HSE06, by the DFT code, at the same positions and without spin–orbit coupling, the layer's gap is 2.11 eV. The crystal's gap in HSE06 is 1.99 eV.", "The cell given is the layer's magnetic one, with 4 times the area of its chemical cell."]}, "run_times": {"this_property": ["r²SCAN+rVV10 single point, 13 runs (spin-polarised): from 26 s (24 atoms, 15 k-points, cell with vacuum) to 2.6 min (48 atoms, 60 k-points) on 16 vCPUs (Intel Xeon), summing to 21 min.", "r²SCAN+rVV10 relaxation in a fixed cell, 10 runs (24 atoms, 15 k-points, spin-polarised, cell with vacuum): from 30 s (4 steps) to 68 s (5 steps) on 16 vCPUs (Intel Xeon), summing to 7.4 min.", "r²SCAN+rVV10 single point with band energies, 2 runs (24 atoms, 8 k-points, spin-polarised, cell with vacuum): 2.2 min (bands at 59 k-points) and 2.8 min (bands at 34 k-points) on 16 vCPUs (Intel Xeon).", "HSE06 single point with band energies, 2 runs (spin-polarised): 41 s (24 atoms, 3 k-points, bands at 4 k-points, cell with vacuum) and 82 s (48 atoms, 6 k-points, bands at 6 k-points) on 32 vCPUs (AMD EPYC).", "Together these used 10 vCPU-hours."]}}